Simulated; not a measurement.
{"formula": "KAuSe", "space_group": "Cmcm", "property": "point defect", "of": {"defect": "K vacancy"}, "method": {"name": "HSE06 supercell at one k-point, with the atoms held where r²SCAN+rVV10 left them after a search in PBEsol, and corrected for its size", "program": "VASP 6.6.1, with our DFT code for the band gap and the permittivities, and pydefect 0.10.1 for the correction"}, "notes": ["Charges from +1 to −1 were calculated, in a supercell of 48 atoms whose images lie 12.3 Å apart. There, at one mean-value k-point, away from Γ, VASP relaxed five defect structures with PBEsol, and then, with r²SCAN+rVV10, the best at each charge that the defect held. A relaxation stops, often at its first step in the second functional, once it is predicted to gain under 4 meV more in the first or 8 meV in the second, and that gain is counted. One that runs out of steps may have up to 50 meV left. The size correction (after Kumagai and Oba) uses a static permittivity of 5.5 to 10.7 by axis.", "The remaining notes are on the crystal's structure and ground state.", "The gap in r²SCAN+rVV10 is typically 20 to 30% too narrow, by our tests.", "With spin–orbit coupling a gap in r²SCAN+rVV10 is usually too narrow, so it needn't be nearer the real one than the gap without."], "caution": "Some of these results are doubtful; see the notes after them.", "values": {"host_band_gap_eV": 2.74, "stable_charges": [0, -1], "further_charges_may_be_stable": true, "transition_levels": [{"charges": "0/-1", "above_valence_band_eV": null, "below_conduction_band_eV": null}]}, "structure": {"cell": {"a": 6.413, "b": 8.099, "c": 6.593}, "sites": [["K", "4c", 0, 0.3641, 0.25], ["Au", "4a", 0, 0, 0], ["Se", "4c", 0, 0.7785, 0.25]], "relaxed_in": "r²SCAN+rVV10", "starting_structure": "a measured one from the Crystallography Open Database"}, "ground_state": {"method": "r²SCAN+rVV10", "program": "our DFT code", "energy_above_hull_meV_per_atom": 0, "magnetic_order": "none"}, "notes_on_the_results": {"notes": ["VASP then ran HSE06 on two of the defect's structures and on the perfect cell, with the atoms held. Those are the states that were stable in r²SCAN or might become so, and the hybrid hasn't tested any other charge. The valence-band top is the perfect cell's highest level, moved by r²SCAN's step from its k-point to the true top, and the gap of 2.7 eV is HSE06's by our DFT code. These values leave out spin–orbit coupling, which narrows the ground state's gap by 0.12 eV.", "A carrier is widely spread in the hybrid. In so small a cell its exchange with itself and the size correction then make its level too deep, so that isn't settled. In our tests such acceptors came out 0.15 to 0.35 eV deeper than measured.", "As the Fermi level rises through the gap, the defect's charge goes from 0 to −1. (0/−1) isn't settled, and came out 0.22 eV above the valence-band top and 2.52 eV below the conduction-band bottom. No positive state was found to be stable in the gap.", "Counting from the valence-band top, the study from r²SCAN+rVV10's energies, in the same gap, has (0/−1) at 0.07 eV.", "At a charge of −1, its 5 nearest Se (at first 3.28 to 3.49 Å away) move by under 0.05 Å on average, its 6 nearest Au (at first 3.38 to 3.77 Å away) move by under 0.05 Å on average, and its 2 nearest K (at first 3.96 Å away) move about 0.35 Å inwards. At a charge of 0, with one unpaired electron and 31% of the atoms' spin on two Se, its 5 nearest Se (at first 3.28 to 3.49 Å away) move by under 0.05 Å on average, its 6 nearest Au (at first 3.38 to 3.77 Å away) move by under 0.05 Å on average, and its 2 nearest K (at first 3.96 Å away) move about 0.35 Å inwards.", "At a charge of 0 a carrier has a wide orbital, which in so small a cell gains up to 0.10 eV too much by exchange with itself, so it may be bound that much less.", "The study in r²SCAN has these doubts, which the hybrid hasn't tested. With the Fermi level at the conduction-band bottom, Au on K's site and a distant vacancy of Au together cost 0.7 eV less, so there this vacancy may turn into such a pair.", "HSE06 often makes so wide a gap too narrow, by a few tenths of an eV or, in the widest, by over 2 eV, so levels may lie further from one edge or both than is given, and one just inside the true gap may be missed."], "on_the_method": {"known_error": "This sort of defect wasn't checked systematically, but donors' levels deeper than 0.1 eV were 0.3 eV from measured ones on average, and anion vacancies' 0.5 eV."}}, "run_times": {"this_property": ["Our DFT code, r²SCAN single point, 2 runs (6 atoms): 7 s (60 k-points) and 9 s (216 k-points) on 4 vCPUs (AMD EPYC).", "Our DFT code, r²SCAN single point with band energies, 3 runs (6 atoms, 60 k-points): from 7 s (bands at 16 k-points) to 11 s (bands at 76 k-points) on 4 vCPUs (AMD EPYC), summing to 26 s.", "Our DFT code, HSE06 single point with band energies (6 atoms, 64 k-points, bands at 3 k-points): 45 s on 16 vCPUs (AMD EPYC).", "Our DFT code, r²SCAN single point with band energies (6 atoms, 180 k-points, bands at 4 k-points): 11 s on 4 vCPUs (AMD EPYC).", "Our DFT code, r²SCAN DFPT Γ-point phonons, permittivity and Born charges with their ground state (6 atoms, 108 k-points, further k-points of its own for the field's response): 31 s on 16 vCPUs (AMD EPYC).", "pydefect, finite-size charge corrections, 8 runs: 2 s each on 4 vCPUs (Intel Xeon), summing to 16 s.", "Its runs, timed or not, include those on the perfect crystal, and the semilocal search for the defect's structures."]}}